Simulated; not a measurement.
{"film": "amorphous Ga–Zn oxide (Ga:Zn = 1:1)", "defect": "one added H", "method": "Plane-wave PAW DFT in VASP 6.6.1, with the potentials In_d, Ga_d_GW, Zn, O and H, at 450 eV, in a periodic amorphous cell of about 72 metal atoms, made self-consistent at the one k-point (¼, ¼, ¼). Each run begins with a rough one in PBEsol, which in a charged cell gives a BRMIX warning, as it starts from neutral atoms. Every run is a single point at a structure that r²SCAN relaxed in our DFT code, in a cell that a learned potential had quenched. A defect's structure is a minimum from a search about one site. It needn't be the lowest there, nor its charge the stable one. The cell has one defect for about 100 O, and a uniform background cancels any charge. Its O are matched to the perfect film's by the least movement, which also names any vacant site, and a distance from the defect is from the nearest of that site and its H. r²SCAN and LAK are meta-GGAs, and HSE06 is a screened hybrid. A quadrupole coupling, as NMR sees it, is C_Q = eQV_zz/h, where V_zz is the largest principal value in size of the electric field gradient at the nucleus, with the atoms at rest and no spin. η is that tensor's asymmetry, from 0 to 1, and near 1 the sign of C_Q means little. Q is 2.85783 for ²H, −25.58 for ¹⁷O, 772 for ¹¹⁵In, 107 for ⁷¹Ga and 122 for ⁶⁷Zn, in mb (Pyykkö, Mol. Phys. 116, 1328, 2018), the last good to 8%. The cores are frozen, so their polarisation is left out. The atoms described are any H, any hydroxyl's O, the nearest metal to any H on metal and, where electrons are trapped, the nearby metal or pair of metals whose spheres gain most s electrons in r²SCAN. Beside an H, those must also match the metals that hold the electrons in our DFT code. If that leaves no O or no metal, the most changed one is added, which is that within 4 Å whose 1s level the defect moves most, up or down. In, Ga and Zn count as bonded to O within 2.65, 2.35 and 2.5 Å, and to H within 2.45, 2.2 and 2.25, and H to O within 1.3. Sites with no such form, which can be most of them, give no value. Two sites that lead to one form count once, and a quantity is over those that have it in all its methods.", "film's_making": "The film is modelled by 8 cubic, periodic and stoichiometric cells of 162 atoms, with no surface and no hydrogen of their own. A learned potential cooled each from a melt, at 10 K/ps from 1,900 to 700 K, at no pressure. r²SCAN relaxed the cells to zero pressure, though a cube keeps a shear stress of about 1 GPa, and aged them: it put a vacancy (neutral, and +2) or a proton at each O, or a hydride beside each metal atom, relaxed, undid that and relaxed again, and kept any form that was over 0.04 eV lower with no O–O or metal–metal bond. A wider search can still find lower ones. A sputtered or ALD film isn't made so, and its structure may differ.", "known_errors": "Against PySCF's r²SCAN with all electrons in 11 small molecules, the gradients at In, Ga and Zn were on average 10 to 12% too small with the usual potentials, and 2 to 4% with semicore ones, which free the next s and p shells. With either they were about 4% too small at O, and 3% too large at H. In four cells of amorphous InGaZnO₄, semicore potentials raised In's by 10%, Ga's by 9% and Zn's by 4%. No value here is corrected for that. In five defects' cells with the usual potentials, a cutoff of 600 eV or four k-points moved an element's in r²SCAN by under 1% on average. No larger cell was tried, and no second code has repeated a film.", "lab_check": "Against seven measured couplings of Zn, Ga and O in crystalline oxides and hydroxides, r²SCAN's median miss was 20%, which misses our bar of 15%, LAK's 20% and HSE06's 18%. r²SCAN's were 20 to 26% too small at three Ga, 43% at the one Zn, and up to 17% too large at three O. With semicore potentials, which we tried afterwards, its median miss was 18%. We found none at In or H, or in a film.", "summary_of": "Quadrupole couplings", "density_g/cm³": 5.17, "cells": 8, "the size of ²H's C_Q at a hydroxyl's H at charge +1, in MHz": {"values": 32, "how_many_of_those_are_of_a_form_that": {"leaves a lasting rearrangement of the film": 12, "lies over another that a wider search found at its site": 2}, "mean": {"r²SCAN": 0.232, "LAK": 0.23, "HSE06": 0.233}, "standard_deviation": {"r²SCAN": 0.049, "LAK": 0.05, "HSE06": 0.049}, "least": {"r²SCAN": 0.122, "LAK": 0.116, "HSE06": 0.121}, "most": {"r²SCAN": 0.305, "LAK": 0.306, "HSE06": 0.306}, "mean_by_the_atom's_neighbours,_or_for_a_hydroxyl's_H_by_its_O's": {"Ga2 (6 values)": {"r²SCAN": 0.2, "LAK": 0.198, "HSE06": 0.2}, "GaZn (12 values)": {"r²SCAN": 0.246, "LAK": 0.245, "HSE06": 0.247}, "GaZn2 (9 values)": {"r²SCAN": 0.213, "LAK": 0.211, "HSE06": 0.214}, "Zn3 (5 values)": {"r²SCAN": 0.269, "LAK": 0.269, "HSE06": 0.271}}}, "the size of ²H's C_Q at a hydroxyl's H at charge −1 (with two electrons trapped on metals), in MHz": {"values": 33, "how_many_of_those_are_of_a_form_that": {"leaves a lasting rearrangement of the film": 21, "is of a sort that in HSE06 is almost never as stable as charge +1, except in Ga-rich films with no In": 33, "lies over another that a wider search found at its site": 6, "is shallow in r²SCAN, and may ionise in a larger cell": 2}, "mean": {"r²SCAN": 0.233, "LAK": 0.232, "HSE06": 0.234}, "standard_deviation": {"r²SCAN": 0.051, "LAK": 0.052, "HSE06": 0.052}, "least": {"r²SCAN": 0.109, "LAK": 0.103, "HSE06": 0.107}, "most": {"r²SCAN": 0.313, "LAK": 0.315, "HSE06": 0.315}, "mean_by_the_atom's_neighbours,_or_for_a_hydroxyl's_H_by_its_O's": {"GaZn (12 values)": {"r²SCAN": 0.24, "LAK": 0.239, "HSE06": 0.241}, "GaZn2 (8 values)": {"r²SCAN": 0.213, "LAK": 0.211, "HSE06": 0.213}, "Zn2 (6 values)": {"r²SCAN": 0.264, "LAK": 0.263, "HSE06": 0.265}, "Zn3 (6 values)": {"r²SCAN": 0.206, "LAK": 0.204, "HSE06": 0.207}}}, "the size of ²H's C_Q at an H on metal at charge −1, in MHz": {"values": 34, "how_many_of_those_are_of_a_form_that": {"leaves a lasting rearrangement of the film": 9, "is of a sort that usually isn't the lowest at this charge": 34, "relaxes to another structure in HSE06": 1, "lies over another that a wider search found at its site": 2}, "mean": {"r²SCAN": 0.063, "LAK": 0.066, "HSE06": 0.065}, "standard_deviation": {"r²SCAN": 0.017, "LAK": 0.018, "HSE06": 0.017}, "least": {"r²SCAN": 0.034, "LAK": 0.035, "HSE06": 0.036}, "most": {"r²SCAN": 0.093, "LAK": 0.096, "HSE06": 0.095}, "mean_by_the_atom's_neighbours,_or_for_a_hydroxyl's_H_by_its_O's": {"Ga (3 values)": {"r²SCAN": 0.074, "LAK": 0.077, "HSE06": 0.075}, "GaZn (9 values)": {"r²SCAN": 0.069, "LAK": 0.071, "HSE06": 0.07}, "Zn2 (19 values)": {"r²SCAN": 0.059, "LAK": 0.06, "HSE06": 0.061}}}, "the size of ¹⁷O's C_Q at a hydroxyl's O at charge +1, in MHz": {"values": 32, "how_many_of_those_are_of_a_form_that": {"leaves a lasting rearrangement of the film": 12, "lies over another that a wider search found at its site": 2}, "mean": {"r²SCAN": 5.92, "LAK": 5.97, "HSE06": 6.02}, "standard_deviation": {"r²SCAN": 1.14, "LAK": 0.99, "HSE06": 1.18}, "least": {"r²SCAN": 2.72, "LAK": 3.17, "HSE06": 2.73}, "most": {"r²SCAN": 7.39, "LAK": 7.13, "HSE06": 7.57}, "mean_by_the_atom's_neighbours,_or_for_a_hydroxyl's_H_by_its_O's": {"Ga2 (6 values)": {"r²SCAN": 7.03, "LAK": 6.79, "HSE06": 7.2}, "GaZn (12 values)": {"r²SCAN": 6.3, "LAK": 6.27, "HSE06": 6.41}, "GaZn2 (9 values)": {"r²SCAN": 4.79, "LAK": 5.03, "HSE06": 4.85}, "Zn3 (5 values)": {"r²SCAN": 5.7, "LAK": 5.98, "HSE06": 5.76}}}, "the size of ¹⁷O's C_Q at a hydroxyl's O at charge −1 (with two electrons trapped on metals), in MHz": {"values": 33, "how_many_of_those_are_of_a_form_that": {"leaves a lasting rearrangement of the film": 21, "is of a sort that in HSE06 is almost never as stable as charge +1, except in Ga-rich films with no In": 33, "lies over another that a wider search found at its site": 6, "is shallow in r²SCAN, and may ionise in a larger cell": 2}, "mean": {"r²SCAN": 5.54, "LAK": 5.67, "HSE06": 5.62}, "standard_deviation": {"r²SCAN": 1.27, "LAK": 1.21, "HSE06": 1.28}, "most": {"r²SCAN": 7.21, "LAK": 7.4, "HSE06": 7.28}, "mean_by_the_atom's_neighbours,_or_for_a_hydroxyl's_H_by_its_O's": {"GaZn (12 values)": {"r²SCAN": 6.15, "LAK": 6.13, "HSE06": 6.27}, "GaZn2 (8 values)": {"r²SCAN": 5.15, "LAK": 5.36, "HSE06": 5.2}, "Zn2 (6 values)": {"r²SCAN": 6.02, "LAK": 6.19, "HSE06": 6.09}, "Zn3 (6 values)": {"r²SCAN": 4.16, "LAK": 4.42, "HSE06": 4.23}}}, "the size of ¹⁷O's C_Q at the most changed O within 4 Å at charge −1, in MHz": {"values": 34, "how_many_of_those_are_of_a_form_that": {"leaves a lasting rearrangement of the film": 9, "is of a sort that usually isn't the lowest at this charge": 34, "relaxes to another structure in HSE06": 1, "lies over another that a wider search found at its site": 2}, "mean": {"r²SCAN": 3.91, "LAK": 3.69, "HSE06": 4.04}, "standard_deviation": {"r²SCAN": 1.07, "LAK": 1.01, "HSE06": 1.1}, "least": {"r²SCAN": 1.77, "LAK": 1.75, "HSE06": 1.79}, "most": {"r²SCAN": 5.65, "LAK": 5.36, "HSE06": 5.84}, "mean_by_the_atom's_neighbours,_or_for_a_hydroxyl's_H_by_its_O's": {"Ga2Zn (9 values)": {"r²SCAN": 4.79, "LAK": 4.52, "HSE06": 4.94}, "Ga2Zn2 (6 values)": {"r²SCAN": 3.05, "LAK": 2.89, "HSE06": 3.15}, "GaZn2 (8 values)": {"r²SCAN": 4.27, "LAK": 4.03, "HSE06": 4.4}, "GaZn3 (6 values)": {"r²SCAN": 3.3, "LAK": 3.12, "HSE06": 3.43}}}, "the size of ⁶⁷Zn's C_Q at a metal with a share of the trapped electrons at charge −1 (with two electrons trapped on metals), in MHz": {"values": 27, "how_many_of_those_are_of_a_form_that": {"lies over another that a wider search found at its site": 7, "is of a sort that in HSE06 is almost never as stable as charge +1, except in Ga-rich films with no In": 27, "is shallow in r²SCAN, and may ionise in a larger cell": 3, "leaves a lasting rearrangement of the film": 19}, "mean": {"r²SCAN": 27.0, "LAK": 27.7, "HSE06": 28.2}, "standard_deviation": {"r²SCAN": 10.4, "LAK": 10.5, "HSE06": 10.5}, "least": {"r²SCAN": 12.8, "LAK": 13.1, "HSE06": 13.5}, "most": {"r²SCAN": 47.3, "LAK": 47.8, "HSE06": 48.3}, "mean_by_the_atom's_neighbours,_or_for_a_hydroxyl's_H_by_its_O's": {"2 O (5 values)": {"r²SCAN": 43.2, "LAK": 43.9, "HSE06": 44.4}, "3 O (22 values)": {"r²SCAN": 23.4, "LAK": 24.0, "HSE06": 24.5}}}, "the size of ⁶⁷Zn's C_Q at the most changed metal within 4 Å at charge +1, in MHz": {"values": 14, "how_many_of_those_are_of_a_form_that": {"leaves a lasting rearrangement of the film": 5, "lies over another that a wider search found at its site": 2}, "mean": {"r²SCAN": 29.5, "LAK": 29.9, "HSE06": 30.1}, "standard_deviation": {"r²SCAN": 12.0, "LAK": 12.2, "HSE06": 12.2}, "least": {"r²SCAN": 12.3, "LAK": 12.4, "HSE06": 12.2}, "most": {"r²SCAN": 50.0, "LAK": 50.7, "HSE06": 50.5}}, "the size of ⁶⁷Zn's C_Q at the nearest metal to an H on metal at charge −1, in MHz": {"values": 25, "how_many_of_those_are_of_a_form_that": {"leaves a lasting rearrangement of the film": 6, "is of a sort that usually isn't the lowest at this charge": 25, "relaxes to another structure in HSE06": 1}, "mean": {"r²SCAN": 22.9, "LAK": 23.4, "HSE06": 23.8}, "standard_deviation": {"r²SCAN": 5.9, "LAK": 6.0, "HSE06": 6.0}, "least": {"r²SCAN": 12.5, "LAK": 13.1, "HSE06": 13.3}, "most": {"r²SCAN": 35.1, "LAK": 35.7, "HSE06": 35.7}, "mean_by_the_atom's_neighbours,_or_for_a_hydroxyl's_H_by_its_O's": {"3 O and 1 H (17 values)": {"r²SCAN": 23.7, "LAK": 24.1, "HSE06": 24.5}, "4 O and 1 H (8 values)": {"r²SCAN": 21.2, "LAK": 21.8, "HSE06": 22.1}}}, "the size of ⁷¹Ga's C_Q at a metal with a share of the trapped electrons at charge −1 (with two electrons trapped on metals), in MHz": {"values": 38, "how_many_of_those_are_of_a_form_that": {"leaves a lasting rearrangement of the film": 23, "is of a sort that in HSE06 is almost never as stable as charge +1, except in Ga-rich films with no In": 38, "is shallow in r²SCAN, and may ionise in a larger cell": 1, "lies over another that a wider search found at its site": 5}, "mean": {"r²SCAN": 26.1, "LAK": 27.2, "HSE06": 27.3}, "standard_deviation": {"r²SCAN": 7.0, "LAK": 7.1, "HSE06": 7.2}, "least": {"r²SCAN": 10.1, "LAK": 10.5, "HSE06": 10.6}, "most": {"r²SCAN": 42.1, "LAK": 43.5, "HSE06": 43.9}}, "the size of ⁷¹Ga's C_Q at the most changed metal within 4 Å at charge +1, in MHz": {"values": 18, "how_many_of_those_are_of_a_form_that": {"leaves a lasting rearrangement of the film": 7}, "mean": {"r²SCAN": 16.0, "LAK": 16.2, "HSE06": 16.8}, "standard_deviation": {"r²SCAN": 6.9, "LAK": 7.0, "HSE06": 7.1}, "least": {"r²SCAN": 4.7, "LAK": 4.7, "HSE06": 4.9}, "most": {"r²SCAN": 28.0, "LAK": 28.4, "HSE06": 29.0}, "mean_by_the_atom's_neighbours,_or_for_a_hydroxyl's_H_by_its_O's": {"4 O (14 values)": {"r²SCAN": 15.0, "LAK": 15.1, "HSE06": 15.7}, "5 O (4 values)": {"r²SCAN": 19.7, "LAK": 20.1, "HSE06": 20.5}}}, "the size of ⁷¹Ga's C_Q at the nearest metal to an H on metal at charge −1, in MHz": {"values": 9, "how_many_of_those_are_of_a_form_that": {"is of a sort that usually isn't the lowest at this charge": 9, "leaves a lasting rearrangement of the film": 3, "lies over another that a wider search found at its site": 2}, "mean": {"r²SCAN": 26.0, "LAK": 26.2, "HSE06": 26.8}, "standard_deviation": {"r²SCAN": 9.8, "LAK": 10.0, "HSE06": 10.2}, "least": {"r²SCAN": 13.2, "LAK": 13.1, "HSE06": 13.6}, "most": {"r²SCAN": 38.1, "LAK": 38.4, "HSE06": 39.2}}}